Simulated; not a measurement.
{"molecule": "TeMe(SMe)", "what": "The cross section and rate for the ionisation of (methanethiolato)(methyl)tellurium by electrons, with its polarisability, in the gas", "formula": "C2H6STe", "ligands": {"Me": "methyl", "SMe": "methanethiolato"}, "about": "Each species is calculated as one molecule in vacuum, in its lowest form found. Molecules are chosen to fill series, and some have never been made.", "series": ["The ions of MMe(SMe), in the gas", "The ions of Te(SMe)X, in the gas", "The ions of TeMeX, in the gas", "The ions of TeMe₂₋ₙ(SMe)ₙ, in the gas"], "method": {"structure": "The lowest form found of the neutral, a singlet, from starts that the learned potential OrbMol-v2 proposed. It was relaxed in ωB97X-D3(BJ), in PySCF.", "cross_section": "The binary-encounter-Bethe (BEB) model of Kim and Rudd (Phys. Rev. A 50, 3954), a formula with no fitted constant, on the binding and kinetic energies of Hartree–Fock orbitals from PySCF 2.15.1. Those are in def2-TZVP. The level with the largest share (94%) of the orbital that ωB97X-D3(BJ)'s ion lacks is moved to ωB97M-V's vertical ionisation energy, as is any that lies above that, and the others keep Hartree–Fock's energies, which are often too deep. The rates depend strongly on those levels, so they're rougher than the peak. It's the total over all the ions that a collision gives, but leaves out excitation followed by autoionisation. Orbitals of like energies are listed together. Atoms beyond Ne have that basis uncontracted, and SBKJC core potentials, after Huo and Kim (Chem. Phys. Lett. 319, 576). Ionisation from those cores is left out.", "on_G₀W₀'s_levels": "The same sum, on ωB97X-D3(BJ)'s orbitals in that basis, with their binding energies from PySCF's G₀W₀ (density-fitted, by analytic continuation), and with no level moved. Each estimates a band of the photoelectron spectrum, without spin–orbit coupling, though beyond about 20 eV a real band often breaks up into satellites. Levels that DFT puts deeper than 40 eV only keep DFT's energies, and are marked so. A level's make-up is Löwdin's, in the free atoms' orbitals.", "dipole_and_polarisability": "ωB97M-V without its VV10 term, in PySCF, with all electrons in x2c-TZVPPall and diffuse functions. The polarisability is the electronic part alone, from the dipole in small static fields."}, "checks_against_measurements": ["On 13 measured peak cross sections of main-group molecules (etchants, CO2 and halides of Si, Ga, Ge and Sn), BEB on Hartree–Fock's levels is off by a mean of 1.54 Å² (20.6%), and it misses the limits that were set beforehand (20% in values, 50% in their differences, and 85% of those with the right sign). Its mean signed error is -9.8%, and its largest is 3.71 Å². Its differences between related molecules are 38% off, and 10 of the 11 that are clearly not zero have the right sign. On those 13, BEB on G₀W₀'s levels is off by 22.7%, and misses the limits too. On 7 more (alcohols, oxides of nitrogen and C2H2), which are too few to judge, the two are off by 12.5% and 20.6%, or 16.1% and 19.5% with a rough value for SiMe4.", "The rates, and the cross sections away from the peak, aren't checked.", "On 240 measured photoelectron bands up to 20 eV, of 50 small closed-shell molecules with no metal (matched in order), G₀W₀ is off by a mean of 0.24 eV (1.6%) and at most 1.0 eV, which passes the limit of 3% that was set beforehand. On 58 measured first bands of closed shells, many with heavy atoms, G₀W₀ is off by a mean of 0.15 eV (1.3%) and at most 0.5 eV, which passes the limit of 3% that was set beforehand. Radicals' aren't checked.", "On 16 measured polarisabilities (of hydrides, halides, three metallocenes and OsO4), ωB97M-V is off by a mean of 0.31 Å³ (3.6%), which passes the limit of 6% that was set beforehand, as do its trends. It had no case like this one, so this counts as unchecked."], "vertical_ionisation_energy_eV": {"ωB97M-V": 8.12, "PBE0-D3(BJ)": 8.05, "r²SCAN-D4": 8.0, "B2GP-PLYP-D3(BJ)": 8.08, "CCSD(T)": 8.15}, "Hartree–Fock_orbitals_[binding_eV,kinetic_eV,electrons]": [[8.2, 13.9, 2, "moved to the ionisation energy"], [9.4, 21.2, 2], [10.9, 18.1, 2], [12.0, 20.7, 2], [13.6, 23.9, 2], [15.7, 25.9, 4], [16.2, 24.5, 4], [20.0, 16.2, 2], [23.7, 23.3, 2], [26.4, 29.9, 2], [28.3, 21.5, 2], [306.1, 436.0, 4]], "BEB_cross_section_Å²": {"10 eV": 0.763, "12 eV": 1.95, "15 eV": 4.0, "20 eV": 7.38, "30 eV": 11.8, "50 eV": 14.7, "70 eV": 14.8, "100 eV": 13.9, "200 eV": 10.4, "500 eV": 5.82, "1000 eV": 3.46}, "its_peak": {"eV": 61, "Å²": 14.9}, "BEB_rate_coefficient_for_Maxwellian_electrons_m³_per_s": {"kT = 2 eV": {"value": 9.8e-16, "with_the_methods'_highest_and_lowest_ionisation_energies": [9.7e-16, 1e-15]}, "kT = 3 eV": {"value": 5.9e-15, "with_the_methods'_highest_and_lowest_ionisation_energies": [5.8e-15, 6.1e-15]}, "kT = 5 eV": {"value": 3e-14, "with_the_methods'_highest_and_lowest_ionisation_energies": [3e-14, 3e-14]}, "kT = 10 eV": {"value": 1.3e-13, "with_the_methods'_highest_and_lowest_ionisation_energies": [1.3e-13, 1.3e-13]}}, "on_G₀W₀'s_levels": {"G₀W₀_levels_[binding_eV,kinetic_eV,electrons,make-up]": [[8.1, 14.6, 2, "90% Te 5p"], [9.0, 21.8, 2, "76% S 3p"], [10.5, 18.7, 2, "47% S 3p, 32% Te 5p"], [11.5, 21.4, 2, "34% C 2p, 31% Te 5p"], [12.9, 24.4, 2, "40% S 3p, 35% C 2p"], [14.7, 26.1, 4, "58% C 2p, 35% H 1s"], [15.1, 24.4, 4, "56% C 2p, 30% H 1s"], [17.9, 17.9, 2, "41% Te 5s"], [20.9, 25.5, 2, "25% C 2s, 22% H 1s"], [23.0, 29.3, 2, "47% C 2s, 32% H 1s"], [24.3, 20.1, 2, "37% S 3s, 28% C 2s"], [280.1, 435.5, 4, "99% C 1s", "DFT's"]], "BEB_cross_section_Å²": {"10 eV": 0.892, "12 eV": 2.23, "15 eV": 4.49, "20 eV": 8.37, "30 eV": 13.2, "50 eV": 16.2, "70 eV": 16.3, "100 eV": 15.1, "200 eV": 11.2, "500 eV": 6.28, "1000 eV": 3.72}, "its_peak": {"eV": 60, "Å²": 16.4}, "BEB_rate_coefficient_for_Maxwellian_electrons_m³_per_s": {"kT = 2 eV": 1.1e-15, "kT = 3 eV": 6.7e-15, "kT = 5 eV": 3.4e-14, "kT = 10 eV": 1.4e-13}, "agreement": "Its first level, at 8.05 eV, is 1% below ωB97M-V's vertical ionisation energy without its spin–orbit shift. Its peak is 10% above that on Hartree–Fock's levels, and its rate at kT = 3 eV is 14% above theirs."}, "in_ωB97M-V": {"dipole_moment_D": 1.79, "mean_polarisability_Å³": 13.5}, "atoms_in_ωB97X-D3(BJ)_Å": "Te 0.000 0.000 0.000; C -0.410 -2.086 0.120; H 0.355 -2.647 -0.412; H -0.445 -2.381 1.166; H -1.381 -2.257 -0.347; C 3.226 -0.449 -0.075; S 2.014 -0.033 1.205; H 4.205 -0.455 0.409; H 3.220 0.296 -0.869; H 3.030 -1.437 -0.491", "run_times": ["ωB97X-D3(BJ) relaxations of a neutral species, with its vibrations, and its single points in four functionals and with spin–orbit coupling, and its ions at that structure, its Hartree–Fock orbitals and its dipole in small fields, in PySCF (10 atoms): 568 s on 4 vCPUs (AMD EPYC).", "ωB97X-D3(BJ) single points of a neutral and its cation, with the neutral's Hartree–Fock orbitals and G0W0 levels, in PySCF (10 atoms): 53 s on 4 vCPUs (Intel Xeon)."]}